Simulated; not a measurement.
{"formula": "ZnPdF6", "space_group": "R-3", "property": "point defect", "of": {"defect": "In on Zn's site"}, "method": {"name": "r²SCAN supercell at one k-point, searched from several starting structures in PBEsol, corrected for its size, and set against HSE06's band edges", "program": "VASP 6.6.1, with our DFT code for the band edges and the permittivity, and pydefect 0.10.1 for the correction"}, "notes": ["Charges from +1 to −1 were calculated, in a supercell of 64 atoms whose images lie 9.9 Å apart. There, at one mean-value k-point, away from Γ, VASP relaxed nine defect structures with PBEsol, and then, with r²SCAN, the best at each charge that the defect held. A relaxation stops, often at its first step in the second functional, once it is predicted to gain under 4 meV more in the first or 8 meV in the second, and that gain is counted. One that runs out of steps may have up to 50 meV left. The size correction (after Kumagai and Oba) uses a static permittivity of 6.0 to 7.0 by axis.", "Only the nearest neighbours are listed, so longer bonds may be left out. In such a compound of Pd, HSE06's gap may be too wide as well as too narrow, and the levels' depths err with it. The edges' error also passes into the formation energies of charged states, and of those with a shallow or localised carrier.", "The remaining notes are on the crystal's structure and ground state.", "In our tests on compounds of Rh, Ir, Pd, Pt or Au with oxygen or a halogen, the gap in r²SCAN was typically 30 to 50% narrower than HSE06's, which may itself be too wide."], "caution": "Some of these results are doubtful; see the notes after them.", "structure": {"cell": {"a": 4.954, "c": 13.646}, "sites": [["Zn", "3a", 0, 0, 0], ["Pd", "3b", 0, 0, 0.5], ["F", "18f", 0.0102, 0.3594, 0.2485]], "relaxed_in": "r²SCAN", "starting_structure": "a measured one from the Crystallography Open Database"}, "values": {"host_band_gap_eV": 3.87, "stable_charges": [1, 0], "further_charges_may_be_stable": true, "transition_levels": [{"charges": "+1/0", "above_valence_band_eV": 2.43, "below_conduction_band_eV": 1.43, "kind": "electron localised at the defect"}], "formation_energy_with_fermi_level_at_valence_band_top_eV": {"+1": -1.91, "0": 0.53}, "formation_energy_with_fermi_level_in_mid_gap_eV": 0.03, "growth_for_these_energies": {"favours_the_defect": "most", "chemical_potentials_from_elements_at_0_K_eV": {"In": -7.95, "Zn": -6.01}, "in_equilibrium_with": ["solid InF₃ from the Materials Project", "solid PdF₃ from our own calculations"]}, "unpaired_electrons": {"+1": 0, "0": 1}, "capture_of_a_carrier": {"charge_before": 0, "captures": "hole", "zero_phonon_line_eV": 2.43, "relaxation_energy_eV": 0.86, "mean_phonon_energy_meV": 52, "huang_rhys_factor": 16.4, "classical_barrier_to_nonradiative_capture_eV": 0.73, "emission_peak_if_radiative_eV": 1.58, "emission_width_at_300_K_eV": 0.57}}, "ground_state": {"method": "r²SCAN", "program": "our DFT code", "energy_above_hull_meV_per_atom": 0, "magnetic_order": "none"}, "notes_on_the_results": {"notes": ["Aligned by the mean electrostatic potential, HSE06's valence-band top lies 1.31 eV below r²SCAN's, and its conduction-band bottom 0.46 eV above r²SCAN's, whose gap is 2.09 eV with the supercell's settings. Unless it is said below, a deep level stays put while those edges move, so its depth changes by that edge's shift.", "At the level (+1/0) the electron is localised on a single Pd (one with 6 F neighbours). Its energy is taken from the orbital that it fills, in the distorted cell with that orbital empty, since r²SCAN would spread it out, and moves with the conduction-band bottom from r²SCAN to HSE06. It isn't known whether the defect can turn negative, since no starting structure put a second electron into the first one's distortion.", "At a charge of +1, it has 6 F at 2.08 Å, where Zn had 6 F at 2.01 Å. At a charge of 0 the defect has the localised electron. 55% of its orbital is on one Pd, with 24% in all on two F nearby. The Pd's 6 bonds to F, of 1.91 to 1.95 Å, lengthen by between 0.03 and 0.18 Å.", "At a charge of 0 the defect can capture a hole from the valence-band top, which frees 2.43 eV. The atoms then move, by 1.8 amu^½ Å in mass-weighted distance, and give 0.86 eV to phonons, so the emission peaks at 1.58 eV. Of that relaxation, 0.25 eV is the correction for the cell's size, mostly for the ions' polarisation beyond it. The motion and its forces are only those within the cell. By the forces that set off that motion, the phonons' mean energy is 52 meV, and so the Huang–Rhys factor is 16. That makes the band 0.50 eV wide at half its height in the cold, and 0.57 eV at 300 K. The two states' parabolas cross 0.73 eV up, which is the classical barrier to capture without light. Any error in HSE06's gap passes into these energies. Stiff modes rule the phonons' mean energy, so the Huang–Rhys factor is a lower bound. The hole is taken from its band's edge, though by this method it first traps itself in this crystal, by 0.36 eV, which would lower the zero-phonon line by as much. In our tests in GaN, this method's emission peaks were 0.15 to 0.9 eV too low.", "At a charge of −1 the extra electrons spread widely from each of the search's usual starting structures that settled in PBEsol, whose conduction band lies too low. So three distorted starting structures were relaxed again at a k-point where that band lies 0.07 eV higher. None gave a settled structure with those electrons localised in the gap. A DX centre isn't ruled out.", "By this method an electron also traps itself in the perfect crystal, by 0.69 eV, so no more than the rest of its depth binds it to the defect.", "F₂ is taken as no richer than at 1000 K and 1 bar, and all else is at 0 K. With the Fermi level less than 1.91 eV above the valence-band top its energy is below zero, so it would form until it had pushed the Fermi level back."], "on_the_method": {"known_error": "Twenty donors' levels were 0.15 eV from measured ones on average, but the seven deeper than 0.1 eV were 0.4 off and the worst 1.4; formation energies were 0.5 eV off for Schottky and Frenkel pairs, nearly all in halides, and a like calculation of neutral oxygen vacancies was 0.8 eV off."}}, "run_times": {"this_property": ["Our DFT code, r²SCAN single point (8 atoms, 100 k-points): 5 s on 4 vCPUs (AMD EPYC).", "Our DFT code, HSE06 single point with band energies (8 atoms, 100 k-points, bands at 1 k-point): 22 s on 16 vCPUs (AMD EPYC).", "Our DFT code, r²SCAN single point with band energies (8 atoms, 6×6×6 k-mesh, bands at 4 k-points): 6 s on 4 vCPUs (AMD EPYC).", "Our DFT code, r²SCAN DFPT Γ-point phonons, permittivity and Born charges with their ground state (8 atoms, 196 k-points, further k-points of its own for the field's response): 17 s on 16 vCPUs (AMD EPYC).", "pydefect, finite-size charge corrections, 13 runs: 2 to 3 s each on 4 vCPUs (AMD EPYC), summing to 34 s.", "Its runs, timed or not, include those on the perfect crystal, and any on an element, but not those behind its hull of competing phases."]}}